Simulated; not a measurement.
{"formula": "YAg3Zn", "space_group": "P2_1/m", "property": "relaxed structure and formation energy", "method": {"name": "r²SCAN", "program": "dft", "known_error": "On alloys and other crystals with few anions or none in our tests, it missed measured formation enthalpies by 0.05 eV per atom and volumes by 1.5% on average. Its competing phases and elements may have used any of our builds. Put on one zero, their energies agreed within 0.13 meV per atom in nine of ten, but about one magnetic run in fifty ended in another state."}, "notes": ["The hull is built from a list of measured and predicted phases of these elements, in the same method. Most of those were relaxed by a learned potential and then loosely by DFT, which in a few left the potential's cell as it was.", "In our tests the cohesive energies of 22 transition metals missed by 0.4 eV per atom on average, and a compound carries its elements' errors in proportion.", "The states at the Fermi level are averaged over about 0.1 eV.", "A label such as Ag1 counts that element's sites, in the structure's order.", "The formation energy is relative to hcp Y (ferromagnetic in r²SCAN, unlike the real metal; the moments lower that metal by about 40 meV per Y atom), fcc Ag and hcp Zn.", "Our list of phases has no other structure of this formula, so none was compared."], "values": {"formation_energy_eV_per_atom": -0.227, "energy_above_hull_meV_per_atom": 47, "cohesive_energy_eV_per_atom": 3.07, "band_gap_eV": 0.0, "states_at_fermi_level_per_eV_per_atom": 0.36, "unenhanced_sommerfeld_coefficient_mJ_per_K2_per_mol_of_atoms": 0.85, "density_g_per_cm3": 8.18, "volume_Å3_per_atom": 19.4, "magnetic_order": "none", "dimensions_of_bonding": 3, "is_polar": false, "nearest_neighbours_Å": {"Ag–Zn": 2.55, "Y–Zn": 3.12}, "neighbours": {"Y": "4 Zn (2 at 3.12, 1 at 3.16 and 1 at 3.31 Å), 12 Ag at 3.12 to 3.54 Å and 2 Y at 3.86 Å", "Ag1": "1 Zn at 2.55 Å, 4 Ag (2 at 2.80 and 2 at 2.81 Å) and 4 Y (1 at 3.12, 2 at 3.15 and 1 at 3.22 Å)", "Ag2": "2 Zn at 2.62 and 2.66 Å, 5 Ag at 2.80 to 2.86 Å and 4 Y (2 at 3.33, 1 at 3.42 and 1 at 3.54 Å)", "Zn": "5 Ag (1 at 2.55, 2 at 2.62 and 2 at 2.66 Å) and 4 Y (2 at 3.12, 1 at 3.16 and 1 at 3.31 Å)"}, "shortest_distances_of_other_pairs_Å": {"Zn–Zn": 3.39}, "lowest_mixture_of_other_formulas": [{"formula": "Y2Ag4Zn3", "space_group": "Fmmm", "share_of_atoms": 0.6, "formation_energy_eV_per_atom": -0.333, "structure_is_from": "Alexandria"}, {"formula": "Y14Ag51", "space_group": "P-6", "share_of_atoms": 0.309, "formation_energy_eV_per_atom": -0.239, "structure_is_from": "the Materials Project"}, {"formula": "Ag", "share_of_atoms": 0.09}], "energy_above_that_mixture_meV_per_atom": 47}, "structure": {"cell": {"a": 5.749, "b": 5.674, "c": 5.954, "beta": 92.96}, "sites": [["Y", "2e", 0.1584, 0.25, 0.166], ["Ag", "2e", 0.6366, 0.25, 0.94], ["Ag", "4f", 0.3233, 0.5017, 0.6539], ["Zn", "2e", 0.9397, 0.25, 0.6413]], "relaxed_in": "r²SCAN", "before_relaxation": {"source": "a calculated one from the Alexandria database", "space_group": "P2_1/m", "cell": {"a": 5.782, "b": 5.765, "c": 6.01, "beta": 93.73}, "sites": [["Y", "2e", 0.1589, 0.25, 0.167], ["Ag", "2e", 0.638, 0.25, 0.9423], ["Ag", "4f", 0.3231, 0.5017, 0.6527], ["Zn", "2e", 0.9403, 0.25, 0.6456]]}}, "notes_on_the_results": {"notes": ["DFT reaches this structure both by itself and after a learned potential has taken the relaxation's first steps. No distortion of lower symmetry was looked for, except any that an order of spins or orbitals brings, so the crystal may be unstable against one.", "No lower state came from starting with parallel or opposed spins."]}, "run_times": {"relaxation_and_ground_state": ["The learned potential PET-MAD, first guess at the structure, which DFT may not use (10 atoms): 12 s on 4 vCPUs (AMD EPYC).", "r²SCAN single point, 5 runs (10 atoms): from 11 s (168 k-points, light settings) to 20 s (48 k-points, spin-polarised) on 4 vCPUs (AMD EPYC), summing to 73 s.", "r²SCAN single point, 9 runs: from 10 s (10 atoms, 168 k-points, spin-polarised, light settings) to 26 s (20 atoms, 84 k-points, spin-polarised, light settings) on 16 vCPUs (AMD EPYC), summing to 2.3 min.", "r²SCAN relaxation, 3 runs (10 atoms): from 8 s (200 k-points, 2 steps) to 15 s (200 k-points, 7 steps) on 16 vCPUs (AMD EPYC), summing to 32 s.", "r²SCAN single point with band energies (10 atoms, 250 k-points, bands at 298 k-points): 14 s on 16 vCPUs (AMD EPYC).", "Together these used 55 vCPU-minutes."]}}